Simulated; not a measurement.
{"formula": "BaSrMgSi2O7", "space_group": "P2_1", "property": "Seebeck coefficient against doping and temperature", "of": {"carriers": "holes"}, "method": {"name": "Boltzmann equation at a constant relaxation time, on r²SCAN's bands with spin–orbit coupling", "program": "The DFT code and BoltzTraP2 26.3.1", "known_error": "In our only tests with gaps over 1 eV in r²SCAN, on three oxides and TiCoSb, whose gaps reach 2.2 eV, it fell short of all 14 measured coefficients, typically by a third. Our checks add no k-points between the lines that a note describes, so a value can occasionally be off by several times what they show, above all where many bands cross near an edge, as in a supercell."}, "notes": ["Each mass is that of one parabolic band with as many holes and the same conductivity or Seebeck coefficient.", "The values without an axis are for grains of all orientations side by side. In so low a symmetry the axes are the conductivity's principal ones, which are found anew at each doping and temperature.", "While one sign of carrier conducts, the coefficient depends on how the relaxation time changes with energy, and not on its length. The second set of values has scattering in proportion to the density of states, which in doped crystals missed measurements by more, nearly always falling short, and sometimes had the wrong sign.", "Doping only moves the Fermi level in the static crystal's bands, which is crude at 10²¹ per cm³. Phonon drag and polarons are left out, and whether the crystal can be so doped or so heated isn't calculated.", "The remaining notes are on the crystal's structure and ground state.", "The gap in r²SCAN is typically 20 to 30% too narrow, by our tests."], "caution": "Some of these results are doubtful; see the notes after them.", "values": {"net_doping_per_cm3": [1e+18, 1e+19, 1e+20, 1e+21], "seebeck_coefficient_microvolt_per_K": {"300 K": [766, 567, 369, 174], "600 K": [826, 627, 429, 231], "900 K": [860, 662, 464, 266]}, "seebeck_coefficient_with_scattering_by_density_of_states_microvolt_per_K": {"300 K": [738, 540, 342, 154], "600 K": [799, 600, 402, 204], "900 K": [835, 637, 439, 240]}, "seebeck_coefficient_by_axis_microvolt_per_K": {"best conducting": {"300 K": [766, 568, 370, 172], "600 K": [819, 620, 422, 223], "900 K": [851, 653, 454, 256]}, "second": {"300 K": [744, 546, 349, 171], "600 K": [857, 659, 461, 270], "900 K": [902, 703, 505, 308]}, "third": {"300 K": [788, 589, 392, 208], "600 K": [863, 665, 467, 269], "900 K": [895, 697, 498, 300]}}, "conductivity_over_relaxation_time_1e18_per_ohm_m_s": {"300 K": [0.0043, 0.043, 0.43, 4.0], "600 K": [0.0031, 0.031, 0.31, 2.9], "900 K": [0.0023, 0.023, 0.23, 2.2]}, "conductivity_over_relaxation_time_by_axis_1e18_per_ohm_m_s": {"best conducting": {"300 K": [0.011, 0.11, 1.1, 10], "600 K": [0.0078, 0.078, 0.77, 7.3], "900 K": [0.0056, 0.056, 0.56, 5.3]}, "second": {"300 K": [0.0011, 0.011, 0.11, 0.89], "600 K": [0.00085, 0.0085, 0.085, 0.82], "900 K": [0.00076, 0.0076, 0.076, 0.75]}, "third": {"300 K": [0.00072, 0.0072, 0.072, 0.69], "600 K": [0.00068, 0.0068, 0.068, 0.68], "900 K": [0.00061, 0.0061, 0.061, 0.6]}}, "fermi_level_below_the_valence_band_top_eV": {"300 K": [-0.17, -0.11, -0.05, 0.02], "600 K": [-0.4, -0.28, -0.16, -0.03], "900 K": [-0.65, -0.47, -0.29, -0.1]}, "conductivity_mass_in_electron_masses": {"300 K": [6.6, 6.6, 6.6, 7.0], "600 K": [9.1, 9.1, 9.1, 9.6], "900 K": [12, 12, 12, 13]}, "seebeck_mass_in_electron_masses": {"300 K": [8.2, 8.2, 8.2, 7.6], "600 K": [6.5, 6.5, 6.5, 6.2], "900 K": [5.7, 5.7, 5.7, 5.5]}, "highest_power_factor_over_relaxation_time_1e10_W_per_m_K2_s": {"300 K": 12, "600 K": 16, "900 K": 16}, "doping_at_that_power_factor_per_cm3": {"300 K": 9e+20, "600 K": 1e+21, "900 K": 1e+21}, "seebeck_coefficient_at_that_power_factor_microvolt_per_K": {"300 K": 180, "600 K": 231, "900 K": 266}, "gap_of_these_bands_eV": 5.24}, "structure": {"cell": {"a": 5.275, "b": 8.122, "c": 8.126, "beta": 90.91}, "sites": [["Ba", "2a", 0.0131, 0, 0.0881], ["Sr", "2a", 0.0042, 0.6662, 0.4162], ["Mg", "2a", 0.4979, 0.8335, 0.747], ["Si", "2a", 0.4446, 0.4708, 0.6016], ["Si", "2a", 0.4562, 0.1952, 0.8767], ["O", "2a", 0.2397, 0.6911, 0.1273], ["O", "2a", 0.2513, 0.9727, 0.4045], ["O", "2a", 0.2953, 0.4111, 0.4347], ["O", "2a", 0.3109, 0.0274, 0.8189], ["O", "2a", 0.3122, 0.642, 0.6613], ["O", "2a", 0.3357, 0.2551, 0.0503], ["O", "2a", 0.3492, 0.3333, 0.7404]], "relaxed_in": "r²SCAN", "starting_structure": "a calculated one from the Materials Project"}, "ground_state": {"method": "r²SCAN", "program": "dft", "energy_above_hull_meV_per_atom": 1, "magnetic_order": "none"}, "notes_on_the_results": {"notes": ["The holes are so heavy that they may hop rather than move in bands, which the calculation assumes.", "The bands have a gap of 5.24 eV, against a gap of 5.24 eV without spin–orbit coupling.", "Within 0.3 eV of their top, the valence bands have maxima at the zone-boundary point k = (0.5, 0, −0.5) (one valley), at the zone-boundary point k = (0.5, 0, 0) (one valley, in one spin–orbit branch, 0.03 eV lower), at the zone-boundary point k = (0.5, 0.5, 0) (one valley, in one spin–orbit branch, 0.03 eV lower), at the zone-boundary point k = (0.5, 0, 0) (one valley, 0.06 eV lower) and further off at other points. Here k is in the reciprocal axes of the conventional cell. Valleys with a barrier of under 15 meV between them count as one. Where the coupling parts the spins, a valley that is named for a point may lie beside it. Where two bands cross, the interpolation can make the crossing look like a valley.", "The sums count the calculated bands' states within 1.2 eV of the band edges, with BoltzTraP2's limit on the Fermi function's argument (fd._FD_XMAX) set to 60. For the second set, our script finds the mean squared velocity at each energy in bins of 0.005 meV, on up to eight randomly shifted k-meshes.", "BoltzTraP2 interpolated the bands from 944 k-points that symmetry leaves distinct, and misses further points near the edges by about 1 meV. The crystal's lattice planes lie up to 8.1 Å apart, so each k-point near a band edge was put on a line of 16 across the zone, at right angles to those planes. As a check, the sums were repeated with lines of half as many, and with a Fourier series that is smoother from one line to the next, each time with other random shifts. That changes the given tables of Seebeck coefficients and conductivities by 2% or less, with a coefficient's size taken as at least 86 μV/K and at most 500.", "The highest power factor is sought among the dopings of 10¹⁷ to 10²¹ per cm³ that give the coefficient the carriers' own sign, and leave the Fermi level within 0.5 eV of the gap. At 600 and 900 K it is still rising at one of those limits."]}, "run_times": {"this_property": ["r²SCAN+SOC single point with band energies, 3 runs (24 atoms, 24 k-points): from 28 s (bands at 38 k-points) to 59 s (bands at 42 k-points) on 16 vCPUs, summing to 2.3 min.", "r²SCAN+SOC single point with band energies, 4 runs (24 atoms, 24 k-points, bands at 203 k-points): 3.6 to 6.6 min each on 16 vCPUs (Intel Xeon), summing to 18 min.", "BoltzTraP2, band interpolation and Boltzmann transport, 3 runs (24 atoms, 38 bands): from 42 s (477 irreducible k-points) to 65 s (944 irreducible k-points) on 4 vCPUs, summing to 2.5 min.", "BoltzTraP2, band interpolation and search for valleys (24 atoms, 38 bands, 138 irreducible k-points): 3 s on 4 vCPUs (AMD EPYC).", "Together these used 5.6 vCPU-hours."]}}